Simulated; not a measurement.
{"formula": "C18H28N2Si2", "space_group": "P-1", "property": "spin–orbit splittings at the band edges", "method": {"name": "r²SCAN with spin–orbit coupling", "program": "dft", "known_error": "In our tests on 11 semiconductors with no atom heavier than tellurium, r²SCAN's split-off energies were typically 5% under the measured ones (in Carrier and Wei, arXiv:cond-mat/0403409), while its gaps are usually too narrow, and its spin splittings have had only one test against measurement (Sakano et al., arXiv:1205.3005)."}, "notes": ["The bands, and so the gap, were made self-consistent with spin–orbit coupling, with no atom moved.", "The crystal has an inversion, which with time reversal keeps every level twofold, so no band's spins are split.", "Coordinates of k are in the reciprocal axes of the conventional cell.", "The remaining notes are on the crystal's structure and ground state.", "In a crystal of molecules, the gap in r²SCAN+rVV10 was typically 35 to 45% narrower than by G₀W₀ in our tests."], "structure": {"cell": {"a": 6.045, "b": 6.302, "c": 13.579, "alpha": 78.02, "beta": 89.06, "gamma": 63.78}, "sites": [["N", "2i", 0.2523, 0.2033, 0.0468], ["H", "2i", 0.0009, 0.6438, 0.1961], ["H", "2i", 0.0278, 1.0112, 0.3512], ["H", "2i", 0.0828, 0.1955, 0.5892], ["H", "2i", 0.1677, 0.8177, 0.4694], ["H", "2i", 0.1718, 0.2765, 0.3972], ["H", "2i", 0.2873, 0.9213, 0.849], ["H", "2i", 0.3012, 0.5388, 0.1565], ["H", "2i", 0.2672, 0.5247, 0.7171], ["H", "2i", 0.3633, 0.5103, 0.9453], ["H", "2i", 0.2994, 0.4509, 0.5973], ["H", "2i", 0.4445, 0.2209, 0.4658], ["H", "2i", 0.4829, 0.8456, 0.1065], ["H", "2i", 0.407, 0.2178, 0.7081], ["H", "2i", 0.4595, 0.1556, 0.3452], ["Si", "2i", 0.3023, 0.5977, 0.3292], ["C", "2i", 0.0194, 0.3809, 0.0308], ["C", "2i", 0.0845, 0.8278, 0.3967], ["C", "2i", 0.1069, 0.9242, 0.1387], ["C", "2i", 0.1336, 0.8873, 0.8764], ["C", "2i", 0.1669, 0.6726, 0.1947], ["C", "2i", 0.1781, 0.6583, 0.9304], ["C", "2i", 0.2919, -0.0154, 0.0986], ["C", "2i", 0.3483, 0.2846, 0.3902], ["C", "2i", 0.3899, 0.3977, 0.6735]], "relaxed_in": "r²SCAN+rVV10", "starting_structure": "a measured one from the Crystallography Open Database"}, "values": {"r²SCAN_gap_without_the_coupling_eV": 3.18, "r²SCAN_gap_with_the_coupling_eV": 3.18, "valence_top_at": "zone-boundary point k = (0, 0, 0.5)", "conduction_bottom_at": "zone-boundary point k = (0.5, 0, 0)", "valence_spin_splitting_meV": 0, "valence_spin_splitting_coefficient_α_eV_Å": 0, "conduction_spin_splitting_meV": 0, "conduction_spin_splitting_coefficient_α_eV_Å": 0}, "ground_state": {"method": "r²SCAN+rVV10", "program": "dft", "energy_above_hull_meV_per_atom": 158, "magnetic_order": "none"}, "notes_on_the_results": {"notes": ["Without the coupling, neither edge is a threefold level that lies clear of the other bands, so no split-off energy is given.", "The remaining notes are on the crystal's structure and ground state.", "Its volume ends 11% smaller than in the measured structure from which it began. The calculation leaves out thermal and zero-point expansion."]}, "run_times": {"this_property": ["r²SCAN single point, 2 runs (50 atoms): 7 s (24 k-points) and 15 s (96 k-points) on 16 vCPUs (Intel Xeon).", "r²SCAN single point with band energies, 2 runs (50 atoms, 24 k-points): 13 s (bands at 107 k-points) and 13 s (bands at 39 k-points) on 16 vCPUs (Intel Xeon).", "r²SCAN+SOC single point with band energies (50 atoms, 24 k-points, with a search for the band edges over many further k-points): 29 s on 16 vCPUs (Intel Xeon).", "Together these used 21 vCPU-minutes."]}}